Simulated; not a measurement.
{"formula": "TaRuCu2", "space_group": "I4/mmm", "property": "Bader charges", "method": {"name": "r²SCAN, with Bader's analysis of the density", "program": "our DFT code", "known_error": "In our tests on over 100 crystals, our DFT code's and VASP's mean charges of an element differed by 0.01 e in the median, and by about 0.3 e at most, in perchlorates, where our DFT code's match a calculation with all the electrons."}, "notes": ["A Bader charge is not an oxidation state: in a salt it's usually smaller, and in an alloy it also counts how the atoms share the space.", "Our own script averages the atoms' charges, and gives any maximum of the density on a bond between two like atoms of a non-metal or metalloid to those atoms.", "Electrons between the atoms, as in an electride, count as an atom's unless the density has a maximum there.", "The values leave out spin–orbit coupling."], "values": {"mean_charges_e": {"Ta": 1.3, "Ru": -0.84, "Cu": -0.23}, "mean_basin_volumes_Å3": {"Ta": 13.1, "Ru": 16.7, "Cu": 12.2}}, "structure": {"cell": {"a": 3.636, "c": 8.185}, "sites": [["Ta", "2a", 0, 0, 0], ["Ru", "2b", 0, 0, 0.5], ["Cu", "4d", 0, 0.5, 0.25]], "relaxed_in": "r²SCAN", "starting_structure": "a calculated one from the Alexandria database"}, "ground_state": {"method": "r²SCAN", "program": "our DFT code", "energy_above_hull_meV_per_atom": 100, "magnetic_order": "none"}, "run_times": {"this_property": ["Our DFT code, r²SCAN single point with Bader charges (4 atoms, 3,888 k-points): 19 s on 4 vCPUs (Intel Xeon)."]}}